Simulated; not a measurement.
{"formula": "BaMnGaF7", "space_group": "C2/c", "property": "band gap and magnetic moments under pressure", "method": {"name": "r²SCAN+U (U = 1.7 eV on Mn), from cells of slightly less and more volume with the shape and atoms relaxed, at 0 K", "program": "dft", "known_error": "In our tests of r²SCAN on nine mostly stiff crystals without moments, the gap's dE/d ln V was on average 1.0 eV from the measured one and its dE/dP 7 meV per GPa, though a soft crystal's error per GPa can be many times that, and those tests say nothing of a magnet's slopes."}, "notes": ["The remaining notes are on the crystal's structure and ground state.", "In our tests on five chlorides and bromides, the gap in r²SCAN with a U was up to 1.5 eV too narrow. We have tested no fluoride, whose gap may be several eV too narrow.", "r²SCAN+U can choose the wrong magnetic order, or give one to a crystal that really has none."], "caution": "Some of these results are doubtful; see the notes after them.", "structure": {"cell": {"a": 13.787, "b": 5.285, "c": 14.646, "beta": 91.2}, "sites": [["Ba", "8f", 0.1901, 0.4554, 0.1212], ["Mn", "4a", 0, 0, 0], ["Mn", "4e", 0, 0.9547, 0.25], ["Ga", "8f", 0.1192, 0.4955, 0.8744], ["F", "8f", 0.0059, 0.3892, 0.6586], ["F", "8f", 0.0572, 0.0847, 0.1286], ["F", "8f", 0.0815, 0.3312, 0.4807], ["F", "8f", 0.1201, 0.2209, 0.2976], ["F", "8f", 0.1291, 0.1989, 0.9527], ["F", "8f", 0.1643, 0.2855, 0.7777], ["F", "8f", 0.2483, 0.443, 0.4114]], "relaxed_in": "r²SCAN+U (U = 1.7 eV on Mn)", "starting_structure": "a measured one from the Crystallography Open Database"}, "values": {"gap_slope_with_pressure_meV_per_GPa": -2.1, "gap_slope_with_log_volume_eV": 0.15, "least_direct_gap_slope_with_log_volume_eV": 0.21, "log_moment_slope_with_log_volume": 0.02, "hydrostatic_bulk_modulus_GPa": 70.7}, "ground_state": {"method": "r²SCAN+U", "program": "dft", "energy_above_hull_meV_per_atom": 0, "band_gap_eV": 4.12, "magnetic_order": "ferrimagnetic"}, "notes_on_the_results": {"notes": ["With 2% less and more volume (steps of 0.02 in ln V), and the shape and atoms relaxed, in the same magnetic order, the pressure changes by +1.50 and −1.33 GPa, which is a bulk modulus of 70.7 GPa. Each 1% of volume changes a by 0.44%, b by 0.26% and c by 0.29%, and the angles too.", "The r²SCAN+U gap changes by −3 meV when squeezed and by +3 meV when stretched, so dE/d ln V is 0.15 eV and dE/dP is −2.1 meV per GPa.", "The least direct gap changes by −4 meV when squeezed and by +4 meV when stretched, so its dE/d ln V is 0.21 eV and its dE/dP is −3.0 meV per GPa.", "The integral of the spin density's size, which is 0.50 μB per atom, changes by −0.04% when squeezed and by +0.04% when stretched, so d ln m/d ln V is 0.02.", "A slope of under 1 eV in the volume is within the method's error, so even its sign is unsure.", "The remaining notes are on the crystal's structure and ground state.", "Its opposed Mn moments are equal, as in an antiferromagnet, and it counts as ferrimagnetic only because no symmetry relates their sites."]}, "run_times": {"this_property": ["r²SCAN+U relaxation in a fixed cell, 9 runs (40 atoms, 80 k-points, spin-polarised): from 71 s (2 steps) to 2.8 min (5 steps) on 16 vCPUs (AMD EPYC), summing to 16 min.", "r²SCAN+U single point with band energies, 3 runs (40 atoms, 80 k-points, bands at 37 k-points, spin-polarised): 62 to 78 s each on 16 vCPUs (AMD EPYC), summing to 3.4 min.", "Together these used 5.1 vCPU-hours."]}}